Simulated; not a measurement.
{"formula": "Cu3GaV4O14", "space_group": "P1", "property": "surface energy and work function", "of": {"face": "(0 1 -1)", "terminations": ["3 O, with Cu at 0.16 Å, O at 0.44 Å and Ga at 0.67 Å beneath it as cut", "3 O, with Cu at 0.15 Å, O at 0.47 Å and Cu at 0.63 Å beneath it as cut"]}, "method": {"name": "r²SCAN+U (U = 1 eV on V) on a slab", "program": "dft", "known_error": "In our r²SCAN tests on four faces of Fe and Ni, work functions were 0.25 to 1.0 eV too low, and Fe's mean surface energy matched measurement; other magnets' are untested. No slab in those tests had a U."}, "notes": ["The slab was started in the crystal's magnetic order, and no other was tried at the face.", "The surface stress is rough: in our test on one face of a metal, it went from 0.8 to 1.9 N/m with the mesh and the thickness.", "The moments are sizes, for each element's outermost atoms, however deep those lie. Each is within a sphere whose radius is about 0.4 of its atom's shortest bond, so a change in that bond at the face changes the value by that alone.", "The cut breaks 9.2 Cu–O (1.96 to 2.28 Å) and 1.8 Ga–O (1.97 Å) bonds per nm², for the two new faces together.", "The slab's two sides differ, so its energy and stress are their means, and any pair of numbers is in the order of the terminations.", "With a U, the d or f electrons at a face may have several states, and no other was sought.", "The slab is bare and stoichiometric. A learned potential (PET-OMat) chose its cut and starting positions, from which r²SCAN+U relaxed it, with its middle held. A reconstruction may have been missed, and no other thickness was tried.", "The remaining notes are on the crystal's structure and ground state.", "r²SCAN binds monovalent Cu in oxides too weakly against divalent Cu and the metal, by about 0.1 eV for each Cu atom in our test against measurement. So it makes Cu₂O unstable against CuO and Cu, though the real one is stable.", "r²SCAN+U can choose the wrong magnetic order, or give one to a crystal that really has none."], "caution": "The crystal's structure or ground state is in some doubt; see the notes after the results.", "values": {"mean_surface_energy_J_per_m2": 0.48, "work_function_eV": [5.69, 6.06], "mean_tensile_surface_stress_averaged_over_directions_N_per_m": 1.4, "outer_atoms_move_out_from_slab_middle_A": [{"O": 0.02}, {"O": {"least": -0.1, "greatest": 0.11}}], "moment_within_spheres_of_topmost_atoms_μB": [{"Cu": 0.27}, {"Cu": 0.48}], "their_moment_within_spheres_in_the_crystal_μB": [{"Cu": 0.5}, {"Cu": 0.56}]}, "structure": {"cell": {"a": 5.477, "b": 5.555, "c": 10.065, "alpha": 104.14, "beta": 102.86, "gamma": 94.17}, "sites": [["Cu", "1a", 0, 0, 0], ["Cu", "1a", 0.1589, 0.867, 0.5048], ["Cu", "1a", 0.634, 0.6257, 0.5343], ["Ga", "1a", 0.801, 0.495, 0.0376], ["V", "1a", 0.3884, 0.7614, 0.221], ["V", "1a", 0.3914, 0.7104, 0.8055], ["V", "1a", 0.8562, 0.2403, 0.3058], ["V", "1a", 0.9061, 0.2364, 0.7251], ["O", "1a", 0.0563, 0.0823, 0.387], ["O", "1a", 0.0854, 0.7495, 0.1135], ["O", "1a", 0.249, 0.9233, 0.8932], ["O", "1a", 0.2063, 0.4161, 0.7661], ["O", "1a", 0.3764, 0.7093, 0.3784], ["O", "1a", 0.4126, 0.7769, 0.6486], ["O", "1a", 0.5471, 0.061, 0.2522], ["O", "1a", 0.5445, 0.548, 0.1339], ["O", "1a", 0.683, 0.7003, 0.9135], ["O", "1a", 0.6929, 0.3711, 0.6353], ["O", "1a", 0.8575, 0.5237, 0.4155], ["O", "1a", 0.8356, 0.2249, 0.8885], ["O", "1a", 0.9205, 0.9495, 0.623], ["O", "1a", 0.9429, 0.2753, 0.1531]], "relaxed_in": "r²SCAN+U (U = 1 eV on V)", "starting_structure": "a guess, made by putting other elements into another crystal's structure, and relaxing or resizing it with learned potentials", "slab": {"atoms": 44, "thickness_A": 10.6, "surface_cell": {"a": 5.48, "b": 10.24, "gamma": 75.0}}}, "ground_state": {"method": "r²SCAN+U", "program": "dft", "energy_above_hull_meV_per_atom": 3, "magnetic_order": "ferromagnetic"}, "notes_on_the_results": {"notes": ["The remaining notes are on the crystal's structure and ground state.", "The crystal comes out as a metal with its U, which suits insulators: a U favours moments, and an order of charges or orbitals that would open a gap can be missed."]}, "run_times": {"this_property": ["The learned potential PET-OMat, first guess at the structure, which DFT may not use (22 atoms): 26 s on 4 vCPUs (AMD EPYC).", "The learned potential PET-OMat, screening and relaxations of candidate slabs, 3 runs (at most 96 atoms): from 7.3 min (1 face) to 12 min (14 faces) on 16 vCPUs (AMD EPYC), summing to 28 min.", "r²SCAN+U relaxation in a fixed cell, 3 runs (44 atoms, spin-polarised, cell with vacuum): from 2.0 min (28 k-points, 5 steps) to 4.5 min (49 k-points, 7 steps) on 16 vCPUs (AMD EPYC), summing to 9.2 min.", "r²SCAN+U single point, 6 runs (spin-polarised): from 2.3 min to 11 min (both of those: 44 atoms, 60 k-points, cell with vacuum) on 16 vCPUs, summing to 30 min.", "Together these used 18 vCPU-hours.", "These runs were for 3 cuts of its faces together."]}}